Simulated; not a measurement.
{"formula": "AgCl", "space_group": "Fm-3m", "property": "effective masses", "method": {"name": "r²SCAN without spin–orbit coupling or phonons, as the bare bands' conductivity masses, averaged over each edge's carriers at 300 K", "program": "Our DFT code and BoltzTraP2 26.3.1", "known_error": "In our tests against HSE06 with spin–orbit coupling, r²SCAN's mean masses were 8% off for the electrons of 12 semiconductors and 13% off for the holes of nine, which were mostly too light."}, "notes": ["The distance to the next band is the least at one k-point, among the states within 0.1 eV of the edge.", "Spin–orbit coupling splits a degenerate valence top, and in our tests on nine cubic crystals made the holes' density-of-states mass 1.8 times lighter.", "The remaining notes are on the crystal's structure and ground state.", "r²SCAN puts Cu's and Ag's filled d levels too high, so such a compound's gap is typically 1 to 2 eV too narrow, and can close."], "caution": "The crystal's structure or ground state is in some doubt; see the notes after the results.", "structure": {"cell": {"a": 5.546}, "sites": [["Ag", "4a", 0, 0, 0], ["Cl", "4b", 0.5, 0.5, 0.5]], "relaxed_in": "r²SCAN", "starting_structure": "a measured one from the Crystallography Open Database"}, "values": {"electron_mass_mₑ": 0.29, "electron_density_of_states_mass_mₑ": 0.29, "effective_density_of_conduction_states_at_300_K_per_cm3": 3.9e+18, "conduction_bottom_at": "Γ", "distance_to_the_next_conduction_band_eV": "over 5", "hole_mass_mₑ": 0.85, "hole_density_of_states_mass_mₑ": 6.6, "effective_density_of_valence_states_at_300_K_per_cm3": 4.3e+20, "valence_top_at": "L", "distance_to_the_next_valence_band_eV": 0.0}, "measured": ["The measured electron mass is 0.302 mₑ (quoted by Rui et al., Nanomaterials, 2018).", "A mass that is measured cold, with few carriers, is for the band's edge, and in a polar crystal is raised by phonons, unless it has been corrected for that. A light band usually flattens away from its edge, so a mean over warm carriers is somewhat heavier.", "Measured: electron mass 0.41 m_e (polaron).", "Measured: electron mass 0.43 m_e.", "Measured: electron mass 0.431 m_e (polaron mass, cyclotron resonance)."], "ground_state": {"method": "r²SCAN", "program": "our DFT code", "energy_above_hull_meV_per_atom": 0, "magnetic_order": "none"}, "notes_on_the_results": {"notes": ["Electrons, whose edge lies at Γ: 0.29 mₑ in all directions. Their density-of-states mass, with all bands and valleys, is 0.29 mₑ. At the edge's own wavevector, the next band lies 9.72 eV higher. Among the states within 0.1 eV of the edge, that vertical distance falls to about 9.38 eV.", "Two bands meet at the valence top.", "The remaining notes are on the crystal's structure and ground state.", "Only estimates put some other structures of this formula higher, so one may still be lower. They rest partly on a stored DFT result in VASP's r²SCAN+rVV10, shifted by a fit to the scale of our DFT code's r²SCAN, and partly on structures that a learned potential relaxed, and DFT didn't."]}, "run_times": {"this_property": ["Our DFT code, r²SCAN single point with band energies, 6 runs (2 atoms, 6×6×6 k-mesh): from 4 s to 7 s (both of those: bands at 320 k-points) on 4 vCPUs (AMD EPYC), summing to 32 s.", "BoltzTraP2, band interpolation and Boltzmann transport (2 atoms, 3 bands, 589 irreducible k-points): 49 s on 4 vCPUs (Intel Xeon).", "Together these used 5.4 vCPU-minutes."]}}